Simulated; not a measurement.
{"material": "amorphous Si₆₄N₃₆ at 2.281 g/cm³", "nominal_atomic_percent": {"N": 36.0, "Si": 64.0}, "how_its_cells_were_made": "Learned potentials (NEPs) cooled 6 melts of about 100 atoms (starting temperature 2800 to 3300 K) at 4.9 to 23 K/ps, at the stated density. Of several coolings of each, the amorphous one of lowest energy was annealed by the learned potential PET-MAD. The amorphous ones were 6 from NEP89. VASP, in r²SCAN+rVV10 without spin, then relaxed each glass's atoms at 0 K. Springs hindered gas molecules from forming while it was hot. The density is an input. So fast a quench leaves far more dangling bonds than a real film has, and the composition may really crystallise or unmix.", "cell": "Number 3 of 5. One cell's values scatter about the glass's.", "atoms_in_the_cell": {"N": 36, "Si": 64}, "structure": {"method": "A learned potential's quench, last relaxed in r²SCAN+rVV10 by our DFT code.", "cubic_cell_side_angstrom": 11.877, "positions_angstrom": {"N": [[3.91, 5.32, 6.49], [11.4, 6.76, 6.28], [5.92, 1.7, 6.02], [9.23, 7.26, 1.62], [11.63, 10.11, 4.74], [1.11, 6.1, 4.01], [5.74, 5.65, 2.19], [2.96, 8.45, 9.46], [1.19, 8.91, 7.23], [8.81, 5.66, 6.17], [4.77, 7.22, 4.65], [5.87, 4.25, 4.76], [4.02, 5.25, 11.7], [11.2, 7.75, 11.76], [1.17, 4.35, 6.2], [8.14, 5.4, 3.52], [9.02, 8.12, 7.32], [1.2, 3.29, 3.73], [9.57, 7.75, 4.42], [3.42, 2.86, 5.5], [8.59, 5.98, 8.95], [4.61, 2.67, 8.15], [10.72, 4.47, 4.58], [6.88, 4.09, 7.47], [8.27, 3.05, 5.11], [2.23, 8.88, 4.6], [6.44, 6.9, 7.16], [3.55, 4.95, 3.58], [1.57, 4.88, 1.44], [3.25, 0.51, 6.82], [3.93, 8.22, 6.8], [11.74, 8.21, 2.73], [1.63, 6.41, 10.86], [1.77, 6.33, 8.06], [11.27, 7.31, 9.04], [9.04, 8.45, 10.28]], "Si": [[8.41, 7.14, 3.19], [6.75, 3.24, 5.92], [4.18, 4.34, 5.06], [6.89, 3.75, 10.97], [5.63, 5.56, 0.41], [0.43, 0.58, 8.83], [10.99, 7.17, 1.52], [4.46, 6.41, 3.13], [9.88, 1.23, 0.48], [4.31, 1.87, 6.64], [9.53, 7.45, 8.87], [3.45, 9.86, 0.94], [9.7, 7.14, 6.02], [11.65, 4.87, 1.37], [11.8, 6.57, 10.58], [8.45, 7.17, 0.02], [10.92, 4.39, 11.03], [3.06, 7.69, 1.78], [10.61, 9.06, 3.75], [4.13, 5.05, 9.94], [8.2, 1.65, 3.97], [5.78, 3.76, 8.81], [10.48, 9.24, 11.14], [0.4, 10.7, 10.43], [7.05, 9.26, 3.21], [3.95, 8.71, 5.11], [7.67, 5.63, 7.47], [6.3, 0.42, 4.85], [7.56, 1.69, 0.1], [6.67, 2.25, 2.22], [4.84, 6.79, 6.41], [9.03, 4.6, 4.84], [9.07, 10.49, 2.78], [1.68, 2.86, 5.38], [11.54, 2.02, 10.8], [5.74, 10.32, 1.43], [1.53, 0.5, 6.32], [2.55, 9.79, 10.53], [9.3, 10.83, 0.51], [1.35, 0.62, 11.85], [6.11, 9.95, 5.34], [7.26, 9.07, 9.95], [5.02, 0.49, 2.72], [1.17, 9.78, 5.72], [0.45, 7.36, 7.62], [3.82, 11.34, 8.16], [3.12, 3.17, 8.98], [1.43, 7.73, 3.43], [7.21, 8.52, 7.36], [2.54, 0.87, 9.82], [2.42, 11.75, 2.13], [2.51, 5.92, 0.4], [2.38, 4.88, 7.32], [2.9, 9.12, 7.86], [0.28, 11.71, 4.01], [10.32, 1.25, 2.92], [1.92, 4.78, 3.15], [8.71, 5.17, 10.54], [11.37, 3.42, 3.3], [0.14, 5.44, 5.29], [2.65, 6.75, 9.5], [6.65, 4.52, 3.16], [7.12, 11.1, 11.5], [6.25, 7.87, 11.78]]}}, "density": {"method": "It's an input.", "g_per_cm3": 2.28}, "pressure": {"method": "The static pressure at that density, in r²SCAN+rVV10 by our DFT code.", "known_error": "It was within 1.5 GPa of VASP's in 19 films. It depends on the quench, and isn't a prediction of a deposited film's stress.", "gpa": -5.5}, "thermal_conductivity": {"method": "Calculated by the harmonic theory of Allen and Feldman, in r²SCAN+rVV10 without spin, by our plane-wave PAW DFT code. That relaxed the cell's atoms again at its volume, to 0.003 eV/Å, and found its force constants by perturbation theory, at 500 eV and the k-point (¼, ¼, ¼). They were interpolated to 4×4×4 wavevectors. The long-ranged forces of the Born charges are left out in this cell, where the filled and empty levels at that k-point, which may be a defect's, lie within 0.5 eV, and the levels there are smeared by 0.05 eV. A mode's diffusivity sums its couplings to the others by the heat flux, and we gave that sum's delta function a Gaussian's standard deviation of 1.3 meV, which is four spacings of the lower half of the modes. The modes have Bose–Einstein statistics, and the structure is frozen at every temperature. Anharmonicity, the long free paths of sound waves, any electrons' heat and a film's interfaces are left out.", "known_error": "It failed its check, and can read far too low. For 17 films of silicon nitride, silicon and carbon at room temperature, it gave a median 0.7 of the measured value, and 0.4 to 1.0 for eight in ten. It told them apart no better than one constant does. Hydrogenated silicon came out at a third of the measured value, and a bulk diamond-like carbon at under a tenth. Three carbon films read 0.8 to 1.5 at room temperature, and 0.4 to 0.9 at 100 K.", "cautions": ["Some of these results are doubtful; see the notes after them."], "at_300_k_w_per_m_k": 0.769, "along_x_y_and_z_at_300_k_w_per_m_k": [0.872, 0.591, 0.842], "by_temperature_w_per_m_k": {"100 K": 0.384, "150 K": 0.548, "200 K": 0.654, "250 K": 0.722, "300 K": 0.769, "400 K": 0.824, "500 K": 0.855, "600 K": 0.873}, "notes_on_the_results": {"cautions": ["In this cell, halving or doubling the Gaussian changes the value at 100 K by 12%."]}}, "notes_on_the_results": {"remarks": ["At this density 1 of the 6 melts ended with a large hole, or with no network that runs through the cell in all three directions, and is left out.", "The cells that count have small voids, as 4% of their volume lies over 2.5 Å from any atom."]}, "run_times": ["r²SCAN+rVV10 relaxation, perturbation theory and Allen–Feldman sums in our DFT code (100 atoms): 618 s on 16 vCPUs (AMD EPYC)."]}